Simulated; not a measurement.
{"formula": "BaCo2GeAs", "space_group": "I4mm", "property": "plasma frequency and Fermi velocity", "method": {"name": "r²SCAN", "program": "The DFT code and BoltzTraP2 26.3.1", "known_error": "In our tests on 28 metals, its plasma frequencies missed the measured ones by 13% in the median and were mostly too high, most of all in the magnets Fe and FeSn, at 1.7 and 2.6 times the measured."}, "notes": ["BoltzTraP2 interpolated the bands from 184 irreducible k-points. The sums over the Fermi surface are at 300 K, without spin–orbit coupling, averaged over magnetic domains. The plasma frequency is Drude's, unscreened. All electrons are taken to have one mean free path λ, which isn't calculated. Correlations that make electrons heavier are left out.", "These are the figures of the magnetic order that is given, and can change much with that order.", "The remaining notes are on the crystal's structure and ground state.", "r²SCAN puts the magnetic metals Cr, Fe and Co too low in energy beside many of their compounds, so one that has been made can seem unstable, most of all where that element is among its competing phases.", "r²SCAN can give a metal moments that are too large, or that the real one lacks, and can choose the wrong order."], "caution": "The crystal's structure or ground state is in some doubt; see the notes after the results.", "values": {"plasma_frequency_eV": 2.9, "rms_fermi_velocity_1e5_m_per_s": 3.64, "resistivity_times_mean_free_path_1e-16_ohm_m2": 22.2, "lowest_plasma_frequency_eV": 1.55, "highest_plasma_frequency_eV": 3.38, "resistivity_times_mean_free_path_along_best_axis_1e-16_ohm_m2": 16.4, "resistivity_times_mean_free_path_along_worst_axis_1e-16_ohm_m2": 76.5}, "structure": {"cell": {"a": 3.997, "c": 12.477}, "sites": [["Ba", "2a", 0, 0, 0], ["Co", "4b", 0, 0.5, 0.2457], ["Ge", "2a", 0, 0, 0.3412], ["As", "2a", 0, 0, 0.6529]], "relaxed_in": "r²SCAN", "starting_structure": "a calculated one from the Open Quantum Materials Database"}, "ground_state": {"method": "r²SCAN", "program": "dft", "energy_above_hull_meV_per_atom": 90, "magnetic_order": "antiferromagnetic"}, "notes_on_the_results": {"notes": ["The plasma frequency is 3.38 eV in the ab plane and 1.55 along c, with a root mean square of 2.90. On their own k-mesh, these sums have 0.49 states per eV and atom at the Fermi level.", "The resistivity times λ is 16.4 × 10⁻¹⁶ Ω m² in the ab plane and 76.5 along c, with a harmonic mean of 22.2.", "The remaining notes are on the crystal's structure and ground state.", "In its magnetic order, a distortion strains the crystal by up to 0.9%, which is averaged out in the structure that is given."]}, "run_times": {"this_property": ["r²SCAN single point with band energies, 3 runs (10 atoms, 504 k-points, spin-polarised): from 38 s (bands at 80 k-points) to 81 s (bands at 320 k-points) on 16 vCPUs (AMD EPYC), summing to 3.1 min.", "BoltzTraP2, band interpolation and Boltzmann transport, 2 runs (10 atoms, 12 bands): 4 s (80 irreducible k-points) and 5 s (184 irreducible k-points) on 4 vCPUs (AMD EPYC).", "Together these used 50 vCPU-minutes."]}}